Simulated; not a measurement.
{"property": "core-level binding energies and their shifts (XPS)", "surface": "bare Mo(110)", "species": "What this step leaves on the surface.", "step": "Further dissociation, on bare Mo(110): first Ti(NMe₂)₄ dissociates at its bond to NMe₂; and in this step the fragment gives NMe₂ to the face", "equation": "Ti(NMe₂)₃* → Ti(NMe₂)₂* + NMe₂*", "notation": "A star marks what is bound to the surface. NMe₂ is dimethylamido.", "molecules": ["Ti(NMe₂)₄, tetrakis(dimethylamido)titanium (TDMAT)"], "structure_from": "r²SCAN+rVV10 in our DFT code relaxed it, after a search with a learned potential. Nothing here shows that the step occurs, and the product may have lower forms.", "series": ["Core levels after a step on several surfaces: first Ti(NMe₂)₄ dissociates at its bond to NMe₂; and in this step the fragment gives NMe₂ to the face, changing the surface", "Core levels after a step on bare Mo(110): first TiL₄ dissociates at its bond to L; and in this step the fragment gives L to the face, changing the ligand L", "Core levels after a step on bare Mo(110): Ti(NMe₂)₄ loses one NMe₂ after another, the first as it arrives from the gas, changing the number of ligands already lost"], "slab": "The slab was cut from the bulk crystal, with 4 atomic layers. The lowest 2 are held at the bulk's places. Here its cell has 64 Mo, Ti, 8 C, 4 N and 24 H in all, on 1.12 nm², which makes 0.89 of the added species per nm².", "definition": "A binding energy is the energy that takes one electron out of that atom's core shell, with the other electrons relaxed and the nuclei held, as in the main line of an X-ray photoelectron spectrum (XPS). It counts from the Fermi level. For a shift from a gas, the clean face's work function is added. A shift is this line less the other, so that a positive one is a higher binding energy. Its initial-state part is the change in the depth of the shell's Kohn–Sham level without a hole, and its final-state part is the rest, which is negative where the hole is better screened. Satellites, multiplets and vibrations are left out.", "method": "Plane-wave PAW DFT in VASP 6.6.1, in r²SCAN, RPBE and PBEsol, all on that one structure, with a cutoff of 450 eV, real-space projectors, Gaussian smearing of 0.15 eV, a Γ-centred 3×3 mesh, and the Coulomb kernel cut off across the vacuum. The PAW files are Mo_sv, Ti_sv, C, N_GW and H. Each energy is the difference of two self-consistent total energies, with and without the hole (ΔSCF). The hole is spherical and has no spin, and the rest of the core is frozen. The runs are spin-polarised, with a free moment. The electron goes to the Fermi level. Our own classical correction, for a charge and its mirror image with the calculated dipole, takes out the repulsion of the hole's periodic images. Charges are Bader's, from critic2, and count the hole's own. They're only a rough guide to a shift, since a hole makes its atom's basin swell, and the border between two atoms of one element moves easily. So a species' gain of Bader electrons overstates what the hole draws from the slab, most of all where its atom is bonded to the surface. A bond here is a distance within about 0.4 Å of the sum of two covalent radii.", "scale": "The calculation gives only differences, so each functional is made to match one measured line of each element, which no shift depends on: Ti 2p3/2 at 453.8 eV from the Fermi level in titanium (as given by the X-Ray Data Booklet); N 1s at 405.52 eV in NH3 gas (as given by Jana and Herbert, 2023); C 1s at 290.84 eV in CH4 gas (as given by Wang and Chong, 2025); Mo 3d5/2 at 227.9 eV from the Fermi level in molybdenum (as given by the X-Ray Data Booklet).", "known_errors": "Our lab check was on faces of metals, clean and with atoms or small molecules. r²SCAN missed 19 measured shifts of the substrate's own top atoms by 0.07 eV on average, or 20% of their mean size (RPBE by 0.06 eV and PBEsol by 0.06 eV), and by 0.1 at most, and had the right sign in 15 of the 15 of 0.2 eV or more. It missed 34 binding energies by 0.20 eV on average, or 0.05% (RPBE by 0.26 eV and PBEsol by 0.27 eV), and by 0.7 at most. In a change of those from one species or surface to another it missed by 0.29 eV, or 23% of the changes' mean size. That met our own marks. It had no case like this one, with such a species on this sort of substrate, so these values' errors may be larger. A transition metal's own line in a compound is less sure: r²SCAN missed 6 measured shifts of Ti, Cr, Fe and Co between gases by 0.45 eV on average, or 18% (HSE06 by 0.30 eV). The scale of Ti is set in a metallic crystal, and carries over to other materials less well. On such scales r²SCAN's binding energies of gases were off from measurements by -0.1 to +0.1 eV for Sn, -1.2 to -0.3 eV for Ti, -1.1 to -0.3 eV for Cr, +0.3 to +0.4 eV for Fe and +0.2 to +0.9 eV for Co (at most 0.3%), and no other element was tested. A distance between such a line and another element's has that error too, and shifts between like compounds should be surer. On the molecules by which we chose the PAW files, r²SCAN's shifts differed on average from those of all-electron PySCF, whose whole core relaxes, by 0.09 eV for Ti (3%; 3 molecules; 0.10 eV in the final-state part alone), 0.04 eV for N (1%; 8 molecules; 0.02 eV in the final-state part alone), 0.05 eV for C (1%; 10 molecules; 0.03 eV in the final-state part alone) and 0.17 eV for Mo (3%; 4 molecules; 0.04 eV in the final-state part alone). In tests on Al, Cu or Ru, a line moved by 0.02 eV on average and 0.07 at most with the holes twice as far apart, at the same coverage (6 holes, in PBEsol); by 0.01 eV on average and 0.02 at most with a finer k-mesh (6 holes, in PBEsol); by 0.04 eV on average and 0.14 at most with a cutoff of 600 eV and exact projectors (6 holes, in r²SCAN). At the top of a tall species the holes' distance moved one by 0.11 eV. No thicker slab of a metal was tested. No shift of a surface species from a free molecule was checked against measurements, and such a one also has the error of the face's vacuum level. The lines are for this coverage, and include the field of the species in the other cells. In three PBEsol tests outside metals, a quarter of the coverage moved a line by 0.14 to 0.37 eV, or 14 to 27% of the species' change to the vacuum level. A line also depends on its structure: bonds 0.02 Å shorter moved one molecule's Hf 4f by 0.22 eV.", "substrate": {"about": "Its own lines are of a hole in a supercell of 64 atoms of the bulk crystal, at the slab's calculated lattice. The scales' crystals have lattices of their own, so even a pure metal's line can differ a little from the one that sets its scale.", "binding_energy_eV": {"Mo 3d5/2": {"r²SCAN": 227.9, "RPBE": 227.9, "PBEsol": 227.9}}, "clean_face's_work_function_eV": {"r²SCAN": 4.63, "RPBE": 4.45, "PBEsol": 4.74}, "work_function_with_the_species_in_r²SCAN_eV": 3.05}, "lines": [{"line": "Ti 2p3/2", "atom": "Ti1", "which_is": "Ti in C4H12N2Ti, bonded to 2 N, and to 2 Mo of the surface", "atoms_like_it_with_itself": 1, "bond_lengths_ang": {"N": [1.92, 2.05], "surface Mo": [2.65, 2.69]}, "height_over_the_clean_face's_outermost_heavy_atom_ang": 2.2, "doubt": "So cases with and without spin compare poorly.", "binding_energy_eV": {"r²SCAN": 453.76, "RPBE": 453.97, "PBEsol": 454.01}, "shifts": [{"from": "free Ti(NMe2)4's Ti bonded to 4 N", "eV": {"r²SCAN": -2.18, "RPBE": -1.98, "PBEsol": -1.56}, "initial-state_part_in_r²SCAN_eV": 1.24, "final-state_part_in_r²SCAN_eV": -3.42}], "in_r²SCAN": {"bader_charge_without_and_with_the_hole_e": [1.42, 1.03], "species'_gain_of_bader_electrons_with_the_hole": 1.28, "correction_for_the_hole's_images_already_included_eV": 0.0}}, {"line": "N 1s", "atom": "N2", "which_is": "N in C2H6N, bonded to 2 C, and to 2 Mo of the surface", "atoms_like_it_with_itself": 2, "bond_lengths_ang": {"C": [1.46, 1.47], "surface Mo": [2.18, 2.25]}, "height_over_the_clean_face's_outermost_heavy_atom_ang": 1.9, "binding_energy_eV": {"r²SCAN": 398.43, "RPBE": 398.48, "PBEsol": 398.64}, "shifts": [{"from": "free Ti(NMe2)4's N bonded to 2 C and Ti", "eV": {"r²SCAN": 0.23, "RPBE": 0.16, "PBEsol": 0.38}, "initial-state_part_in_r²SCAN_eV": 2.43, "final-state_part_in_r²SCAN_eV": -2.2}], "in_r²SCAN": {"bader_charge_without_and_with_the_hole_e": [-1.23, -1.2], "species'_gain_of_bader_electrons_with_the_hole": 0.61, "range_of_the_like_atoms'_initial-state_shifts_from_this_one_eV": [0.0, 0.06], "correction_for_the_hole's_images_already_included_eV": -0.01}}, {"line": "C 1s", "atom": "C3", "which_is": "C in C2H6N, bonded to 3 H and N", "atoms_like_it_with_itself": 4, "bond_lengths_ang": {"H": [1.09, 1.1, 1.1], "N": [1.47]}, "height_over_the_clean_face's_outermost_heavy_atom_ang": 2.9, "binding_energy_eV": {"r²SCAN": 285.5, "RPBE": 285.45, "PBEsol": 285.41}, "shifts": [{"from": "free Ti(NMe2)4's C bonded to 3 H and N (the mean of 8 such atoms, at 290.83 eV in r²SCAN, which lie from 290.77 to 290.88)", "eV": {"r²SCAN": -0.69, "RPBE": -0.85, "PBEsol": -0.65}, "initial-state_part_in_r²SCAN_eV": 1.55, "final-state_part_in_r²SCAN_eV": -2.24}], "in_r²SCAN": {"bader_charge_without_and_with_the_hole_e": [0.37, -0.79], "species'_gain_of_bader_electrons_with_the_hole": 0.63, "range_of_the_like_atoms'_initial-state_shifts_from_this_one_eV": [-0.07, 0.5], "correction_for_the_hole's_images_already_included_eV": -0.01}}, {"line": "N 1s", "atom": "N4", "which_is": "N in C4H12N2Ti, bonded to 2 C and Ti, and to Mo of the surface", "atoms_like_it_with_itself": 1, "bond_lengths_ang": {"C": [1.46, 1.47], "Ti": [2.05], "surface Mo": [2.25]}, "height_over_the_clean_face's_outermost_heavy_atom_ang": 2.4, "binding_energy_eV": {"r²SCAN": 398.53, "RPBE": 398.55, "PBEsol": 398.7}, "shifts": [{"from": "free Ti(NMe2)4's N bonded to 2 C and Ti", "eV": {"r²SCAN": 0.33, "RPBE": 0.23, "PBEsol": 0.44}, "initial-state_part_in_r²SCAN_eV": 2.39, "final-state_part_in_r²SCAN_eV": -2.06}], "in_r²SCAN": {"bader_charge_without_and_with_the_hole_e": [-1.28, -1.23], "species'_gain_of_bader_electrons_with_the_hole": 0.7, "correction_for_the_hole's_images_already_included_eV": -0.01}}, {"line": "N 1s", "atom": "N5", "which_is": "N in C4H12N2Ti, bonded to 2 C and Ti", "atoms_like_it_with_itself": 1, "bond_lengths_ang": {"C": [1.44, 1.45], "Ti": [1.92]}, "height_over_the_clean_face's_outermost_heavy_atom_ang": 3.6, "doubt": "With a hole in every cell the work function is under 2 eV, so the species probably draws too many electrons. In one such test, putting the holes twice as far apart cut those by 30%, and the line by 0.11 eV.", "binding_energy_eV": {"r²SCAN": 397.9, "RPBE": 397.91, "PBEsol": 398.04}, "shifts": [{"from": "free Ti(NMe2)4's N bonded to 2 C and Ti", "eV": {"r²SCAN": -0.3, "RPBE": -0.41, "PBEsol": -0.22}, "initial-state_part_in_r²SCAN_eV": 1.59, "final-state_part_in_r²SCAN_eV": -1.89}], "in_r²SCAN": {"bader_charge_without_and_with_the_hole_e": [-1.27, -1.2], "species'_gain_of_bader_electrons_with_the_hole": 0.8, "correction_for_the_hole's_images_already_included_eV": -0.05}}, {"line": "C 1s", "atom": "C6", "which_is": "C in C4H12N2Ti, bonded to 3 H and N", "atoms_like_it_with_itself": 1, "bond_lengths_ang": {"H": [1.1, 1.1, 1.1], "N": [1.44]}, "height_over_the_clean_face's_outermost_heavy_atom_ang": 3.7, "doubt": "With a hole in every cell the work function is under 2 eV, so the species probably draws too many electrons. In one such test, putting the holes twice as far apart cut those by 30%, and the line by 0.11 eV.", "binding_energy_eV": {"r²SCAN": 285.65, "RPBE": 285.61, "PBEsol": 285.56}, "shifts": [{"from": "free Ti(NMe2)4's C bonded to 3 H and N (the mean of 8 such atoms, at 290.83 eV in r²SCAN, which lie from 290.77 to 290.88)", "eV": {"r²SCAN": -0.54, "RPBE": -0.7, "PBEsol": -0.5}, "initial-state_part_in_r²SCAN_eV": 1.4, "final-state_part_in_r²SCAN_eV": -1.94}], "in_r²SCAN": {"bader_charge_without_and_with_the_hole_e": [0.38, -0.75], "species'_gain_of_bader_electrons_with_the_hole": 0.69, "correction_for_the_hole's_images_already_included_eV": -0.05}}, {"line": "C 1s", "atom": "C7", "which_is": "C in C4H12N2Ti, bonded to 3 H and N", "atoms_like_it_with_itself": 3, "bond_lengths_ang": {"H": [1.1, 1.1, 1.1], "N": [1.46]}, "height_over_the_clean_face's_outermost_heavy_atom_ang": 2.9, "binding_energy_eV": {"r²SCAN": 285.55, "RPBE": 285.5, "PBEsol": 285.45}, "shifts": [{"from": "free Ti(NMe2)4's C bonded to 3 H and N (the mean of 8 such atoms, at 290.83 eV in r²SCAN, which lie from 290.77 to 290.88)", "eV": {"r²SCAN": -0.64, "RPBE": -0.81, "PBEsol": -0.61}, "initial-state_part_in_r²SCAN_eV": 1.79, "final-state_part_in_r²SCAN_eV": -2.43}], "in_r²SCAN": {"bader_charge_without_and_with_the_hole_e": [0.28, -0.8], "species'_gain_of_bader_electrons_with_the_hole": 0.62, "correction_for_the_hole's_images_already_included_eV": -0.01}}, {"line": "Mo 3d5/2", "atom": "Mo8", "which_is": "surface Mo bonded to 10 Mo, and to N of the species", "atoms_like_it_with_itself": 5, "bond_lengths_ang": {"Mo": "2.67 to 3.28", "species N": [2.22]}, "height_over_the_clean_face's_outermost_heavy_atom_ang": 0.1, "binding_energy_eV": {"r²SCAN": 227.78, "RPBE": 227.76, "PBEsol": 227.77}, "shifts": [{"from": "the substrate's own line", "eV": {"r²SCAN": -0.11, "RPBE": -0.13, "PBEsol": -0.13}, "initial-state_part_in_r²SCAN_eV": -0.01, "final-state_part_in_r²SCAN_eV": -0.1}], "in_r²SCAN": {"bader_charge_without_and_with_the_hole_e": [0.23, -0.21], "range_of_the_like_atoms'_initial-state_shifts_from_this_one_eV": [-0.02, 0.06], "correction_for_the_hole's_images_already_included_eV": 0.0}}, {"line": "Mo 3d5/2", "atom": "Mo9", "which_is": "surface Mo bonded to H and 10 Mo", "atoms_like_it_with_itself": 2, "bond_lengths_ang": {"H": [2.12], "Mo": "2.61 to 3.11"}, "height_over_the_clean_face's_outermost_heavy_atom_ang": 0.0, "binding_energy_eV": {"r²SCAN": 227.58, "RPBE": 227.58, "PBEsol": 227.59}, "shifts": [{"from": "the substrate's own line", "eV": {"r²SCAN": -0.32, "RPBE": -0.32, "PBEsol": -0.31}, "initial-state_part_in_r²SCAN_eV": -0.2, "final-state_part_in_r²SCAN_eV": -0.12}], "in_r²SCAN": {"bader_charge_without_and_with_the_hole_e": [0.0, -0.43], "correction_for_the_hole's_images_already_included_eV": 0.0}}, {"line": "Mo 3d5/2", "atom": "Mo10", "which_is": "surface Mo bonded to 10 Mo, and to Ti of the species", "atoms_like_it_with_itself": 2, "bond_lengths_ang": {"Mo": "2.67 to 3.18", "species Ti": [2.65]}, "height_over_the_clean_face's_outermost_heavy_atom_ang": 0.0, "binding_energy_eV": {"r²SCAN": 227.47, "RPBE": 227.49, "PBEsol": 227.49}, "shifts": [{"from": "the substrate's own line", "eV": {"r²SCAN": -0.42, "RPBE": -0.41, "PBEsol": -0.41}, "initial-state_part_in_r²SCAN_eV": -0.39, "final-state_part_in_r²SCAN_eV": -0.03}], "in_r²SCAN": {"bader_charge_without_and_with_the_hole_e": [-0.28, -0.73], "correction_for_the_hole's_images_already_included_eV": 0.0}}], "agreement_of_the_functionals": {"shifts_whose_sign_they_agree_on": 10, "shifts_whose_sign_they_disagree_on": 0, "their_mean_span": "0.19 eV, or 33% of the shifts' mean size"}, "clean_face's_top_atoms'_binding_energies_in_r²SCAN_eV": ["Mo bonded to 10 Mo, 0.0 Å deep: 227.71", "Mo bonded to 14 Mo, 2.1 Å deep: 228.03"], "structure": {"about": "In Å, with z along the outward normal. The atoms with lines are numbered, and the rest of the species and the slab's nearest atoms follow.", "cell_ang": [[10.891, 0.0, 0.0], [-3.63, 10.268, 0.0], [0.0, 0.0, 23.0]], "atoms": ["Ti1 0.00 0.00 0.00", "N2 -6.43 -2.11 -0.32", "C3 -3.71 1.11 0.70", "N4 0.76 1.90 0.18", "N5 -0.07 -1.29 1.42", "C6 -0.25 -2.71 1.54", "C7 2.11 2.11 0.69", "Mo8 -4.88 1.97 -2.09", "Mo9 -3.10 4.50 -2.23", "Mo10 -1.31 -0.67 -2.21", "C -7.60 -2.56 0.45", "C -5.36 -1.94 0.67", "H -8.53 -2.66 -0.15", "H -7.40 -3.51 0.96", "H -7.89 -1.81 1.20", "H -5.22 -2.87 1.25", "H -5.60 -1.13 1.37", "H -4.41 -1.74 0.18", "C -0.16 2.75 0.94", "H -0.03 3.81 0.67", "H -1.19 2.48 0.71", "H 0.01 2.65 2.02", "H 2.84 1.46 0.17", "H 2.18 1.86 1.76", "H 2.42 3.16 0.57", "C -3.61 3.43 0.39", "N -3.57 2.15 -0.32", "H -3.07 3.37 1.35", "H -4.63 3.77 0.60", "H -3.07 4.26 -0.12", "H -3.64 0.12 0.25", "H -2.91 1.17 1.46", "H -4.67 1.19 1.22", "C 0.17 -0.67 2.71", "H 0.31 0.42 2.60", "H -0.67 -0.82 3.40", "H 1.07 -1.06 3.20", "H -0.45 -3.16 0.56", "H 0.65 -3.20 1.95", "H -1.09 -2.96 2.20", "Mo -8.57 -3.23 -2.21", "Mo -5.82 -3.23 -2.09", "Mo -2.19 1.84 -2.04", "Mo -6.76 -0.72 -2.05", "Mo 0.51 1.94 -2.06", "Mo -7.57 1.85 -2.18", "Mo -2.20 5.76 -4.33", "Mo -4.00 3.18 -4.30", "Mo -4.03 -0.66 -2.23", "Mo -2.21 -1.96 -4.36", "Mo -0.38 0.63 -4.34", "Mo -0.39 -3.19 -2.18", "Mo 1.42 -0.65 -2.19", "Mo -5.86 4.51 -2.20", "Mo -0.36 4.47 -2.20", "Mo -5.85 0.63 -4.34", "Mo -4.93 5.75 -4.33", "Mo -3.12 0.64 -4.30", "Mo -1.27 3.17 -4.31", "Mo -4.93 -5.75 -2.21", "Mo 0.51 -1.96 -4.35", "Mo -3.08 -3.22 -2.21", "Mo -6.72 3.18 -4.31"]}, "run_times": ["the ground state of a slab in VASP, in PBEsol and then RPBE and then r²SCAN (101 atoms): 4,545 s on 16 vCPUs (Intel Xeon).", "a core hole of a slab in VASP, in PBEsol and then RPBE and then r²SCAN, 10 runs (101 atoms): 5,697 to 13,778 s each on 16 vCPUs (AMD EPYC, Intel Xeon)."]}